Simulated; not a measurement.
{"formula": "Rb2AgPbBr5", "space_group": "Cmc2_1", "property": "electric field gradients and quadrupole couplings", "method": {"name": "r²SCAN+rVV10", "program": "dft", "known_error": "In our tests on 74 crystals, 83 quadrupole couplings of various elements lay typically 10% from the measured ones, and within 25% four times in five, though small ones can be far off."}, "notes": ["The gradients are for atoms at rest. Vzz is the tensor's principal value of largest size. A coupling is the size of eQVzz/h, for the isotope's tabulated quadrupole moment Q (Stone, IAEA, INDC(NDS)-0833, 2021). A site's number counts its element's sites in the structure's order.", "Spin–orbit coupling is left out, which can move the gradients at and beside Pb. In our tests it moved some heavy elements' by next to nothing, and Bi's in Bi₂Se₃ by over half.", "We haven't compared a gradient at Pb with measurement, so the known error doesn't cover it.", "The remaining notes are on the crystal's structure and ground state.", "r²SCAN+rVV10 puts Cu's and Ag's filled d levels too high, so such a compound's gap is typically 1 to 2 eV too narrow, and can close.", "With spin–orbit coupling a gap in r²SCAN+rVV10 is usually too narrow, so it needn't be nearer the real one than the gap without."], "caution": "Some of these results are doubtful; see the notes after them.", "values": {"sites": {"Rb1": {"Vzz_1e21_V_per_m2": -2.37, "asymmetry": 0.8, "isotope": "87Rb", "quadrupole_coupling_size_MHz": 7.65, "highest_NQR_line_MHz": 4.21}, "Rb2": {"Vzz_1e21_V_per_m2": 2.09, "asymmetry": 0.51, "isotope": "87Rb", "quadrupole_coupling_size_MHz": 6.74, "highest_NQR_line_MHz": 3.52}, "Ag": {"Vzz_1e21_V_per_m2": 9.21, "asymmetry": 0.4}, "Pb": {"Vzz_1e21_V_per_m2": 5.26, "asymmetry": 0.6}, "Br1": {"Vzz_1e21_V_per_m2": -9.51, "asymmetry": 0.73, "Vzz_axis": "at 65° to its shortest bond (to Ag)", "isotope": "79Br", "quadrupole_coupling_size_MHz": 71.0, "highest_NQR_line_MHz": 38.5}, "Br2": {"Vzz_1e21_V_per_m2": -12.6, "asymmetry": 0.42, "Vzz_axis": "along b", "isotope": "79Br", "quadrupole_coupling_size_MHz": 93.8, "highest_NQR_line_MHz": 48.2}, "Br3": {"Vzz_1e21_V_per_m2": -11.2, "asymmetry": 0.42, "Vzz_axis": "at 89° to its shortest bond (to Pb)", "isotope": "79Br", "quadrupole_coupling_size_MHz": 83.5, "highest_NQR_line_MHz": 42.9}, "Br4": {"Vzz_1e21_V_per_m2": 16.2, "asymmetry": 0.16, "Vzz_axis": "along b (along its bonds to Ag and Pb)", "isotope": "79Br", "quadrupole_coupling_size_MHz": 121, "highest_NQR_line_MHz": 60.9}, "Br5": {"Vzz_1e21_V_per_m2": 15.5, "asymmetry": 0.03, "Vzz_axis": "along c (towards a neighbouring Ag)", "isotope": "79Br", "quadrupole_coupling_size_MHz": 116, "highest_NQR_line_MHz": 57.8}}}, "structure": {"cell": {"a": 4.517, "b": 19.22, "c": 13.809}, "sites": [["Rb", "4a", 0, 0.1112, 0], ["Rb", "4a", 0, 0.1272, 0.3815], ["Ag", "4a", 0, 0.4866, 0.2284], ["Pb", "4a", 0, 0.2048, 0.6827], ["Br", "4a", 0, 0.0494, 0.6388], ["Br", "4a", 0, 0.2886, 0.035], ["Br", "4a", 0, 0.3054, 0.331], ["Br", "4a", 0, 0.3612, 0.6882], ["Br", "4a", 0, 0.4978, 0.9162]], "relaxed_in": "r²SCAN+rVV10", "starting_structure": "a calculated one from the Alexandria database"}, "ground_state": {"method": "r²SCAN+rVV10", "program": "dft", "energy_above_hull_meV_per_atom": 5, "magnetic_order": "none"}, "notes_on_the_results": {"notes": ["By Löwdin's projections, Br2's p orbital along the axis of Vzz holds 1.94 electrons, and the two across it 1.80 each on average; Br4's p orbital along the axis of Vzz holds 1.76 electrons, and the two across it 1.93 each on average; Br5's p orbital along the axis of Vzz holds 1.83 electrons, and the two across it 1.94 each on average. These counts move charge from anions to cations, so they compare only between sites with like neighbours, and to about 0.03 electron. In our tests an imbalance of under 0.2 electron followed the gradient poorly.", "Where the asymmetry is near 1, Vzz's sign and axis say little.", "The remaining notes are on the crystal's structure and ground state.", "The crystal's relaxation moved far from the starting structure."]}, "run_times": {"this_property": ["r²SCAN+rVV10 single point with electric field gradients (18 atoms, 80 k-points): 19 s on 16 vCPUs (Intel Xeon).", "r²SCAN+rVV10 single point (18 atoms, 80 k-points): 56 s on 16 vCPUs (Intel Xeon).", "Together these used 20 vCPU-minutes."]}}